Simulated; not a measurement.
{"formula": "Y6PdBr10", "space_group": "P-1", "property": "point defect", "of": {"defect": "interstitial H"}, "method": {"name": "HSE06 supercell at one k-point, with the atoms held where r²SCAN+rVV10 left them after a search in PBEsol, and corrected for its size", "program": "VASP 6.6.1, with our DFT code for the band gap and the permittivities, and pydefect 0.10.1 for the correction", "known_error": "Hydrogen's levels were 0.09 eV from measured ones on average in eight semiconductors."}, "notes": ["Charges from +1 to −1 were calculated, in a supercell of 51 atoms whose images lie 10.6 Å apart. There, at one mean-value k-point, away from Γ, VASP relaxed twelve defect structures with PBEsol, and then, with r²SCAN+rVV10, the best at each charge that the defect held. A relaxation stops, often at its first step in the second functional, once it is predicted to gain under 4 meV more in the first or 8 meV in the second, and that gain is counted. One that runs out of steps may have up to 50 meV left. The size correction (after Kumagai and Oba) uses a static permittivity of 8.7 to 12.5 by axis.", "Only its likeliest places were calculated, so a lower one may have been missed. Only the nearest neighbours are listed, so longer bonds may be left out."], "caution": "Some of these results are doubtful; see the notes after them.", "values": {"host_band_gap_eV": 0.72}, "structure": {"cell": {"a": 7.213, "b": 9.058, "c": 9.062, "alpha": 108.76, "beta": 97.17, "gamma": 106.13}, "sites": [["Y", "2i", 0.0227, 0.6912, 0.9009], ["Y", "2i", 0.1254, 0.0423, 0.7455], ["Y", "2i", 0.3742, 0.1437, 0.1847], ["Pd", "1a", 0, 0, 0], ["Br", "2i", 0.0898, 0.371, 0.8206], ["Br", "2i", 0.2016, 0.7288, 0.637], ["Br", "2i", 0.2673, 0.084, 0.4645], ["Br", "2i", 0.373, 0.4702, 0.2781], ["Br", "2i", 0.4479, 0.8182, 0.0881]], "relaxed_in": "r²SCAN+rVV10", "starting_structure": "a calculated one from the Materials Project"}, "ground_state": {"method": "r²SCAN+rVV10", "program": "our DFT code", "energy_above_hull_meV_per_atom": 14, "magnetic_order": "none"}, "notes_on_the_results": {"notes": ["VASP then ran HSE06 on two of the defect's structures and on the perfect cell, with the atoms held. Those are the states that were stable in r²SCAN or might become so, and the hybrid hasn't tested any other charge. The valence-band top is the perfect cell's highest level, moved by r²SCAN's step from its k-point to the true top, and the gap of 0.7 eV is HSE06's by our DFT code.", "As the Fermi level rises through the gap, the defect's charge seems to go from +1 to −1. (+1/−1) isn't settled: at a charge of 0, not every starting structure settled in the search for a distortion that traps its electron. Whatever that state's energy, the charges +1 and −1 cross 0.42 eV above the valence-band top and 0.30 eV below the conduction-band bottom, so the donor level is at least that deep. The charge of −1 may not be stable at all, since the state at a charge of 0 may lie lower.", "Counting from the valence-band top, the study from r²SCAN+rVV10's energies, in the same gap, has (+1/−1) unsettled at 0.32 eV.", "At a charge of +1, it has 1 Pd at 1.79 Å. At a charge of −1, it has 3 Y at 2.15 to 2.26 Å.", "Not every starting structure settled in the search for a distortion that traps an electron at a charge of +1, so a lower state at a charge of 0 may have been missed.", "The remaining notes are on the crystal's structure and ground state.", "In r²SCAN+rVV10, a gap as narrow as this crystal's is often half the real one, or less."]}, "run_times": {"this_property": ["Our DFT code, r²SCAN single point, 2 runs (17 atoms): 11 s (36 k-points) and 14 s (80 k-points) on 16 vCPUs (AMD EPYC).", "Our DFT code, r²SCAN single point with band energies, 3 runs (17 atoms, 48 k-points): from 14 s (bands at 15 k-points) to 25 s (bands at 155 k-points) on 16 vCPUs (AMD EPYC), summing to 56 s.", "Our DFT code, HSE06 single point with band energies (17 atoms, 18 k-points, bands at 5 k-points): 2.4 min on 32 vCPUs (Intel Xeon).", "Our DFT code, HSE06 single point (17 atoms, 18 k-points): 68 s on 32 vCPUs (Intel Xeon).", "Our DFT code, r²SCAN single point with band energies (17 atoms, 36 k-points, bands at 4 k-points): 5 s on 16 vCPUs (AMD EPYC).", "Our DFT code, r²SCAN DFPT Γ-point phonons, permittivity and Born charges with their ground state (17 atoms, 80 k-points, 150-point k-mesh for the density and further k-points of its own for the field's response): 16 min on 16 vCPUs (Intel Xeon).", "pydefect, finite-size charge corrections, 17 runs: 2 to 6 s each on 4 vCPUs (AMD EPYC), summing to 58 s.", "Its runs, timed or not, include those on the perfect crystal, and the semilocal search for the defect's structures."]}}